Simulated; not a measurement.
{"formula": "PdAg4Au3", "space_group": "C2/m", "property": "relaxed structure and formation energy", "method": {"name": "r²SCAN", "program": "dft", "known_error": "On alloys and other crystals with few anions or none in our tests, it missed measured formation enthalpies by 0.05 eV per atom and volumes by 1.5% on average. Its competing phases and elements may have used any of our builds. Put on one zero, their energies agreed within 0.13 meV per atom in nine of ten, but about one magnetic run in fifty ended in another state."}, "notes": ["A learned potential took the relaxation's first steps, and DFT finished it. No distortion of lower symmetry was looked for, except any that an order of spins or orbitals brings, so the crystal may be unstable against one.", "The values with spin–orbit coupling rest on a further run, with no atom moved. All the others leave it out.", "The hull is built from a list of measured and predicted phases of these elements, in the same method. Most of those were relaxed by a learned potential and then loosely by DFT, which in a few left the potential's cell as it was.", "In our tests the cohesive energies of 22 transition metals missed by 0.4 eV per atom on average, and a compound carries its elements' errors in proportion.", "The states at the Fermi level are averaged over about 0.1 eV.", "A label such as Ag1 counts that element's sites, in the structure's order.", "The formation energy is relative to fcc Pd (ferromagnetic in r²SCAN, unlike the real metal; the moments lower that metal by about 10 meV per Pd atom), fcc Ag and fcc Au.", "Our list of phases has no other structure of this formula, so none was compared."], "structure": {"cell": {"a": 19.553, "b": 2.918, "c": 4.934, "beta": 104.46}, "sites": [["Pd", "2a", 0, 0, 0], ["Ag", "4i", 0.1237, 0, 0.4625], ["Ag", "4i", 0.3774, 0, 0.035], ["Au", "2d", 0, 0.5, 0.5], ["Au", "4i", 0.2499, 0, 0.2493]], "relaxed_in": "r²SCAN", "before_relaxation": {"source": "a calculated one from the Alexandria database", "space_group": "C2/m", "cell": {"a": 20, "b": 2.868, "c": 5.063, "beta": 104.53}, "sites": [["Pd", "2a", 0, 0, 0], ["Ag", "4i", 0.1236, 0, 0.4531], ["Ag", "4i", 0.3777, 0, 0.0443], ["Au", "2d", 0, 0.5, 0.5], ["Au", "4i", 0.2501, 0, 0.2494]]}}, "values": {"formation_energy_eV_per_atom": -0.077, "energy_above_hull_meV_per_atom": 24, "cohesive_energy_eV_per_atom": 3.31, "band_gap_eV": 0.0, "states_at_fermi_level_per_eV_per_atom": 0.29, "unenhanced_sommerfeld_coefficient_mJ_per_K2_per_mol_of_atoms": 0.68, "density_g_per_cm3": 13.75, "volume_Å3_per_atom": 17.04, "magnetic_order": "none", "formation_energy_with_spin_orbit_eV_per_atom": -0.077, "band_gap_with_spin_orbit_eV": 0.0, "states_at_fermi_level_with_spin_orbit_per_eV_per_atom": 0.3, "dimensions_of_bonding": 3, "is_polar": false, "nearest_neighbours_Å": {"Ag–Ag": 2.85, "Pd–Ag": 2.85, "Au–Au": 2.86, "Pd–Au": 2.87}, "neighbours": {"Pd": "6 Ag (4 at 2.85 and 2 at 2.88 Å), 4 Au at 2.87 Å and 2 Pd at 2.92 Å [cuboctahedron]", "Ag1": "6 Ag (2 at 2.85, 2 at 2.88 and 2 at 2.92 Å), 5 Au (2 at 2.87 and 3 at 2.92 Å) and 1 Pd at 2.88 Å [anticuboctahedron]", "Ag2": "2 Pd at 2.85 Å, 6 Ag (2 at 2.85, 2 at 2.88 and 2 at 2.92 Å) and 4 Au (1 at 2.88, 2 at 2.92 and 1 at 2.94 Å) [anticuboctahedron]", "Au1": "4 Pd at 2.87 Å, 6 Ag (4 at 2.87 and 2 at 2.88 Å) and 2 Au at 2.92 Å [cuboctahedron]", "Au2": "6 Au (2 at 2.86, 2 at 2.87 and 2 at 2.92 Å) and 6 Ag (5 at 2.92 and 1 at 2.94 Å) [cuboctahedron]"}, "lowest_mixture_of_other_formulas": [{"formula": "PdAg6Au5", "space_group": "Immm", "share_of_atoms": 0.75, "formation_energy_eV_per_atom": -0.095, "structure_is_from": "Alexandria"}, {"formula": "PdAg2Au", "space_group": "P4/mmm", "share_of_atoms": 0.25, "formation_energy_eV_per_atom": -0.116, "structure_is_from": "Alexandria"}], "energy_above_that_mixture_meV_per_atom": 24}, "notes_on_the_results": {"notes": ["No lower state came from starting with parallel or opposed spins."]}, "run_times": {"relaxation_and_ground_state": ["The learned potential PET-MAD, first guess at the structure, which DFT may not use (8 atoms): 15 s on 4 vCPUs (AMD EPYC).", "r²SCAN single point, 7 runs (8 atoms): from 16 s (240 k-points, light settings) to 26 s (240 k-points, spin-polarised, light settings) on 4 vCPUs (AMD EPYC), summing to 2.4 min.", "r²SCAN single point, 5 runs: from 15 s (8 atoms, 640 k-points) to 24 s (16 atoms, 144 k-points, spin-polarised, light settings) on 16 vCPUs (AMD EPYC), summing to 98 s.", "r²SCAN relaxation, 2 runs (8 atoms): 16 s (320 k-points, 6 steps) and 23 s (640 k-points, 4 steps) on 16 vCPUs (AMD EPYC).", "r²SCAN single point with band energies (8 atoms, 405 k-points, bands at 414 k-points): 14 s on 16 vCPUs (AMD EPYC).", "r²SCAN single point with density of states (8 atoms, 120 k-points, 960-point k-mesh for the density of states): 11 s on 16 vCPUs (AMD EPYC).", "r²SCAN+SOC single point with density of states (8 atoms, 120 k-points, 960-point k-mesh for the density of states): 33 s on 16 vCPUs (AMD EPYC).", "Together these used 62 vCPU-minutes."]}}